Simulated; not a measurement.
{"material": "amorphous BeO on GaAs", "family": "amorphous insulators on silicon, germanium and other cubic channels", "design": {"channel": "GaAs", "host": "Be", "guest": null, "share": 0.5, "nitrogen": 0}, "what": "one periodic stack of amorphous BeO and GaAs(001), with two interfaces", "formula": "Be96Ga48As40O108", "method": "A stack is periodic, with two abrupt interfaces on GaAs(001), and has no native oxide, interlayer, hydrogen or fixed charge. Both of the channel's faces end in Ga. The insulator has just enough extra anions to take the electrons of the faces' cut bonds. The insulator was melted and quenched between the faces by the learned potential PET-MAD, with every mass set to 25 u, under restraints that keep the channel whole, its back bonds free of anions, the anions apart and the film unpolarised. Then r²SCAN relaxed it for up to about eight steps at one k-point, with the channel's inner planes held, and lined up the two sides by the potentials at their atoms. The insulator's edges are medians over 6 cells of the glass alone, which PET-MAD quenched and r²SCAN relaxed. They are from PBE0 with 1/ε∞ of exact exchange, in one snapshot of PET-MAD's zero-point and 300 K vibrations. The channel's edges are HSE06's at r²SCAN's lattice, with the valence edge raised as spin–orbit coupling raises r²SCAN's. The code is our DFT code, but for the channel's lattice and spin–orbit shift and the glass's ε∞, which are VASP's.", "check_against_measurements": {"summary": "This method failed its check, against internal photoemission from one group on 12 channels and photoemission from seven groups on silicon. Between channels, a change in the insulator's conduction edge over the channel's valence edge was 0.68 eV off (root mean square), where 0.5 was allowed and predicting no change gives 0.70. A change of insulator was 0.69 eV off for electrons, against 0.64, and 0.87 for holes, against 0.92. Without silica, both were about twice as far off as predicting no change. Against internal photoemission, the conduction edges of insulators other than silica lay 0.5 eV too low on silicon, on average, and 0.5 eV too high on germanium. Barriers for holes were 0.7 eV too high on average, and Al₂O₃'s and HfO₂'s on silicon 0.9 to 2.3 eV too high. Nine of the alloy channels weren't compared, SiGe among them. The channel's gap, which the barrier for electrons subtracts, is unchecked, as are the density, the permittivity and the bonds.", "properties": {}}, "caveats": ["The potential feels no long-range field, and it sets where the ions near the interface end up, and so the interface's dipole. Melting eight pairs again in r²SCAN moved their mean barriers by up to 0.7 eV, and the standard errors leave that out.", "A stack has a gap if r²SCAN gives it over 0.3 eV at its one k-point. The others are averaged in, and the mean is unsound if they are the majority.", "By our own rule, a cell is partly crystallised if its cations' strongest Bragg peak is over half a perfect crystal's. Glassy ones have 0.15 to 0.4 of it, and some lie between.", "The hybrid's gaps of these glasses can miss those of real films by about 2 eV either way. Silica's is 9.9 eV against a measured 8.9 (Afanas'ev and Stesmans, 2000)."], "this_stack": {"electron_barrier_ev": 3.496, "hole_barrier_ev": 3.608, "r2scan_gap_at_one_k_point_ev": 1.719}, "mean_of_all_stacks": {"electron_barrier_ev": 3.435, "hole_barrier_ev": 3.668, "percent_with_a_gap": 100.0}, "partly_crystallised": false, "strongest_bragg_peak_of_the_cations": 0.182, "mean_atom_of_the_channel_faces": {"bonds_to_insulator_anions": 1.938, "bonds_to_insulator_cations": 0.188, "bonds_along_the_face": 0.0, "share_with_under_four_bonds": 0.125}, "largest_force_left_ev_angstrom": 0.056, "quench_ps": 14.1, "structure_from_learned_potential": {"lattice_angstrom": [[11.336, 0.0, 0.0], [0.0, 11.336, 0.0], [0.0, 0.0, 30.961]], "sites_fractional": [["Ga", 0.9927, 0.9903, 0.4515], ["Ga", 0.26, 0.2723, 0.4534], ["Ga", 0.9749, 0.5084, 0.4636], ["Ga", 0.2711, 0.7944, 0.464], ["Ga", 0.4915, 0.9996, 0.4639], ["Ga", 0.7831, 0.2979, 0.4626], ["Ga", 0.5235, 0.5372, 0.4523], ["Ga", 0.7507, 0.7644, 0.4543], ["As", 0.1147, 0.3876, 0.4149], ["As", 0.3787, 0.1302, 0.4142], ["As", 0.1365, 0.8829, 0.4094], ["As", 0.3699, 0.6424, 0.4149], ["As", 0.6323, 0.3832, 0.4126], ["As", 0.8835, 0.1467, 0.4146], ["As", 0.6217, 0.8907, 0.4126], ["As", 0.8786, 0.636, 0.4111], ["Ga", 0.006, 0.2565, 0.3656], ["Ga", 0.2564, 0.0071, 0.365], ["Ga", 0.0078, 0.7548, 0.3658], ["Ga", 0.2504, 0.5084, 0.3683], ["Ga", 0.507, 0.2551, 0.367], ["Ga", 0.7543, 0.0117, 0.3684], ["Ga", 0.5011, 0.7566, 0.3673], ["Ga", 0.7556, 0.5044, 0.366], ["As", 0.125, 0.125, 0.3204], ["As", 0.375, 0.375, 0.3204], ["As", 0.125, 0.625, 0.3204], ["As", 0.375, 0.875, 0.3204], ["As", 0.625, 0.125, 0.3204], ["As", 0.875, 0.375, 0.3204], ["As", 0.625, 0.625, 0.3204], ["As", 0.875, 0.875, 0.3204], ["Ga", 0.0, 0.0, 0.2746], ["Ga", 0.25, 0.25, 0.2746], ["Ga", 0.0, 0.5, 0.2746], ["Ga", 0.25, 0.75, 0.2746], ["Ga", 0.5, 0.0, 0.2746], ["Ga", 0.75, 0.25, 0.2746], ["Ga", 0.5, 0.5, 0.2746], ["Ga", 0.75, 0.75, 0.2746], ["As", 0.125, 0.375, 0.2288], ["As", 0.375, 0.125, 0.2288], ["As", 0.125, 0.875, 0.2288], ["As", 0.375, 0.625, 0.2288], ["As", 0.625, 0.375, 0.2288], ["As", 0.875, 0.125, 0.2288], ["As", 0.625, 0.875, 0.2288], ["As", 0.875, 0.625, 0.2288], ["Ga", 0.0, 0.25, 0.1831], ["Ga", 0.25, 0.0, 0.1831], ["Ga", 0.0, 0.75, 0.1831], ["Ga", 0.25, 0.5, 0.1831], ["Ga", 0.5, 0.25, 0.1831], ["Ga", 0.75, 0.0, 0.1831], ["Ga", 0.5, 0.75, 0.1831], ["Ga", 0.75, 0.5, 0.1831], ["As", 0.125, 0.125, 0.1373], ["As", 0.375, 0.375, 0.1373], ["As", 0.125, 0.625, 0.1373], ["As", 0.375, 0.875, 0.1373], ["As", 0.625, 0.125, 0.1373], ["As", 0.875, 0.375, 0.1373], ["As", 0.625, 0.625, 0.1373], ["As", 0.875, 0.875, 0.1373], ["Ga", 0.0007, 0.9963, 0.091], ["Ga", 0.2485, 0.25, 0.0919], ["Ga", 0.0024, 0.4902, 0.0885], ["Ga", 0.2556, 0.7455, 0.0911], ["Ga", 0.5047, 0.996, 0.0933], ["Ga", 0.7591, 0.2463, 0.091], ["Ga", 0.5011, 0.5045, 0.0915], ["Ga", 0.7558, 0.7422, 0.0892], ["As", 0.135, 0.369, 0.0412], ["As", 0.3751, 0.1183, 0.0516], ["As", 0.1269, 0.8666, 0.0476], ["As", 0.3846, 0.6262, 0.0423], ["As", 0.6247, 0.3724, 0.0476], ["As", 0.8891, 0.1276, 0.0426], ["As", 0.6342, 0.8804, 0.0449], ["As", 0.8743, 0.6081, 0.0399], ["Ga", 0.0495, 0.2153, 0.9931], ["Ga", 0.2602, 0.9894, 0.0058], ["Ga", 0.0282, 0.7225, 0.001], ["Ga", 0.2694, 0.4903, 0.9958], ["Ga", 0.4849, 0.2534, 0.0077], ["Ga", 0.7261, 0.0394, 0.0032], ["Ga", 0.4905, 0.7815, 0.001], ["Ga", 0.742, 0.4766, 0.995], ["O", 0.0256, 0.0756, 0.7179], ["Be", 0.4044, 0.4402, 0.8554], ["O", 0.7254, 0.4537, 0.9362], ["Be", 0.8458, 0.8893, 0.5173], ["O", 0.5764, 0.0761, 0.5087], ["Be", 0.4573, 0.6842, 0.634], ["Be", 0.2557, 0.9174, 0.7937], ["Be", 0.2309, 0.6801, 0.6204], ["Be", 0.328, 0.0761, 0.5768], ["O", 0.224, 0.8052, 0.8269], ["Be", 0.2101, 0.4932, 0.8142], ["Be", 0.2704, 0.5087, 0.6719], ["O", 0.1463, 0.9869, 0.7795], ["Be", 0.4229, 0.8677, 0.542], ["Be", 0.8184, 0.4358, 0.7786], ["Be", 0.0995, 0.1294, 0.605], ["Be", 0.0599, 0.9488, 0.738], ["Be", 0.2305, 0.7237, 0.7872], ["O", 0.3761, 0.9458, 0.5806], ["Be", 0.1826, 0.3304, 0.7595], ["Be", 0.019, 0.7645, 0.5873], ["Be", 0.4483, 0.6012, 0.7135], ["Be", 0.7572, 0.948, 0.5965], ["O", 0.7522, 0.3277, 0.7434], ["Be", 0.4404, 0.6262, 0.8039], ["Be", 0.2688, 0.8697, 0.7115], ["O", 0.7379, 0.7184, 0.7522], ["Be", 0.1238, 0.0886, 0.8111], ["Be", 0.9661, 0.4273, 0.8528], ["Be", 0.5012, 0.9078, 0.6764], ["O", 0.9191, 0.526, 0.8861], ["Be", 0.6732, 0.8074, 0.7215], ["Be", 0.6351, 0.2005, 0.5216], ["O", 0.467, 0.7802, 0.8176], ["O", 0.8002, 0.2064, 0.6821], ["Be", 0.4607, 0.0619, 0.8056], ["Be", 0.7423, 0.1831, 0.7271], ["O", 0.3204, 0.5715, 0.7119], ["Be", 0.6246, 0.4847, 0.8291], ["Be", 0.6162, 0.702, 0.5219], ["Be", 0.7522, 0.7437, 0.6403], ["O", 0.939, 0.0783, 0.8864], ["O", 0.675, 0.3816, 0.8555], ["Be", 0.648, 0.3619, 0.9045], ["Be", 0.3425, 0.4292, 0.518], ["O", 0.4269, 0.4179, 0.5741], ["O", 0.8774, 0.3588, 0.8171], ["O", 0.7431, 0.8054, 0.5957], ["O", 0.8442, 0.5993, 0.5572], ["O", 0.433, 0.1612, 0.5919], ["O", 0.8239, 0.9533, 0.8166], ["O", 0.472, 0.4548, 0.4982], ["O", 0.2761, 0.5052, 0.9355], ["O", 0.3584, 0.6371, 0.6061], ["Be", 0.2494, 0.9451, 0.9025], ["O", 0.2766, 0.3887, 0.8394], ["O", 0.3317, 0.8343, 0.894], ["O", 0.7935, 0.9955, 0.545], ["O", 0.5277, 0.0416, 0.662], ["Be", 0.0302, 0.5963, 0.8698], ["Be", 0.7156, 0.3031, 0.5837], ["O", 0.7636, 0.1569, 0.8319], ["Be", 0.5765, 0.0108, 0.7519], ["Be", 0.6275, 0.3848, 0.7268], ["O", 0.2353, 0.2803, 0.9151], ["O", 0.384, 0.3516, 0.979], ["Be", 0.09, 0.074, 0.5413], ["Be", 0.066, 0.845, 0.5169], ["Be", 0.0782, 0.1069, 0.6743], ["O", 0.3524, 0.9815, 0.8253], ["Be", 0.8856, 0.4339, 0.6289], ["Be", 0.8627, 0.7797, 0.9303], ["Be", 0.6366, 0.572, 0.6712], ["Be", 0.4647, 0.2854, 0.5756], ["Be", 0.9865, 0.213, 0.8998], ["Be", 0.8327, 0.0098, 0.9097], ["Be", 0.4604, 0.793, 0.7623], ["Be", 0.3384, 0.3741, 0.9293], ["O", 0.3115, 0.3826, 0.6623], ["Be", 0.6473, 0.6042, 0.7538], ["Be", 0.9747, 0.5452, 0.5583], ["O", 0.139, 0.6208, 0.9798], ["O", 0.8745, 0.8889, 0.4678], ["O", 0.1741, 0.5761, 0.6494], ["O", 0.9115, 0.5351, 0.762], ["Be", 0.797, 0.8376, 0.851], ["O", 0.2728, 0.5406, 0.5351], ["O", 0.5337, 0.7705, 0.9407], ["Be", 0.8137, 0.6446, 0.7887], ["O", 0.8308, 0.4451, 0.4878], ["O", 0.5095, 0.3218, 0.7198], ["O", 0.7396, 0.0404, 0.9417], ["O", 0.2118, 0.1691, 0.8372], ["Be", 0.1842, 0.2928, 0.8688], ["Be", 0.852, 0.1299, 0.5577], ["Be", 0.5754, 0.8602, 0.8318], ["O", 0.2306, 0.8133, 0.6296], ["O", 0.9872, 0.126, 0.8062], ["O", 0.4937, 0.5217, 0.8312], ["O", 0.9489, 0.851, 0.7467], ["O", 0.7666, 0.2126, 0.5116], ["O", 0.6076, 0.2283, 0.9074], ["Be", 0.9169, 0.5471, 0.7098], ["Be", 0.5851, 0.8385, 0.5923], ["Be", 0.8863, 0.8499, 0.7908], ["O", 0.5525, 0.8741, 0.7283], ["O", 0.8912, 0.4378, 0.6799], ["O", 0.53, 0.784, 0.5492], ["O", 0.0999, 0.6547, 0.5803], ["O", 0.8651, 0.7401, 0.8206], ["O", 0.3068, 0.0641, 0.9062], ["O", 0.9416, 0.8102, 0.966], ["O", 0.9521, 0.8118, 0.5456], ["Be", 0.0841, 0.5529, 0.6163], ["O", 0.3184, 0.8236, 0.7558], ["Be", 0.413, 0.8332, 0.9326], ["O", 0.3861, 0.8929, 0.4919], ["O", 0.8331, 0.0039, 0.6328], ["Be", 0.1734, 0.7853, 0.8742], ["O", 0.1657, 0.7537, 0.507], ["O", 0.6137, 0.981, 0.5878], ["Be", 0.8065, 0.5548, 0.9119], ["Be", 0.0169, 0.1545, 0.756], ["O", 0.1229, 0.9098, 0.8918], ["Be", 0.5418, 0.4437, 0.542], ["O", 0.7671, 0.4127, 0.6034], ["O", 0.7646, 0.6839, 0.9231], ["Be", 0.4136, 0.3197, 0.6851], ["Be", 0.2501, 0.2593, 0.6614], ["O", 0.7445, 0.7777, 0.5159], ["Be", 0.1176, 0.8692, 0.6507], ["Be", 0.4106, 0.2152, 0.7402], ["O", 0.7556, 0.8109, 0.683], ["Be", 0.9528, 0.9484, 0.633], ["Be", 0.1789, 0.6009, 0.9327], ["O", 0.5834, 0.9841, 0.8086], ["Be", 0.9931, 0.2709, 0.8112], ["O", 0.5946, 0.3, 0.5537], ["O", 0.0432, 0.5457, 0.5139], ["O", 0.3056, 0.2715, 0.7661], ["Be", 0.6561, 0.0087, 0.5414], ["O", 0.6992, 0.0777, 0.7513], ["O", 0.7126, 0.5354, 0.7952], ["O", 0.719, 0.6131, 0.6353], ["O", 0.2937, 0.3061, 0.5063], ["O", 0.658, 0.5127, 0.715], ["Be", 0.3162, 0.2585, 0.8156], ["Be", 0.0498, 0.7471, 0.7251], ["Be", 0.7674, 0.5248, 0.5235], ["Be", 0.1586, 0.6195, 0.5306], ["O", 0.5997, 0.1457, 0.9869], ["Be", 0.8594, 0.7677, 0.7137], ["O", 0.5055, 0.6512, 0.7561], ["O", 0.1249, 0.6681, 0.8932], ["O", 0.9512, 0.6736, 0.6994], ["Be", 0.2376, 0.5722, 0.75], ["O", 0.0388, 0.3015, 0.8627], ["O", 0.2997, 0.6035, 0.7981], ["Be", 0.8202, 0.7383, 0.5565], ["O", 0.8734, 0.8809, 0.8946], ["Be", 0.4969, 0.2503, 0.8785], ["Be", 0.3239, 0.0951, 0.8566], ["O", 0.1749, 0.1075, 0.9744], ["O", 0.9714, 0.2485, 0.9452], ["Be", 0.7635, 0.2906, 0.8354], ["Be", 0.731, 0.5427, 0.5919], ["O", 0.0737, 0.0111, 0.6391], ["O", 0.7686, 0.1852, 0.5948], ["O", 0.3537, 0.939, 0.6808], ["O", 0.6187, 0.6558, 0.473], ["Be", 0.6469, 0.7533, 0.9103], ["Be", 0.351, 0.5338, 0.5756], ["Be", 0.3585, 0.8417, 0.8432], ["Be", 0.2409, 0.157, 0.9334], ["O", 0.994, 0.8198, 0.6298], ["Be", 0.8799, 0.0784, 0.8338], ["O", 0.0756, 0.9807, 0.5044], ["O", 0.4485, 0.3713, 0.8943], ["O", 0.1987, 0.1005, 0.5697], ["Be", 0.4119, 0.0679, 0.6879], ["O", 0.353, 0.1912, 0.6879], ["Be", 0.3486, 0.8817, 0.6264], ["O", 0.1318, 0.211, 0.6486], ["O", 0.4961, 0.8174, 0.6347], ["O", 0.0598, 0.2777, 0.7647], ["O", 0.4326, 0.1844, 0.8392], ["O", 0.4589, 0.0893, 0.7531], ["Be", 0.7124, 0.0509, 0.8023], ["Be", 0.998, 0.9478, 0.8921], ["O", 0.1642, 0.4632, 0.7633], ["Be", 0.5182, 0.0611, 0.6125], ["O", 0.9882, 0.1304, 0.5668], ["O", 0.662, 0.8187, 0.8663], ["Be", 0.0493, 0.5501, 0.7777], ["O", 0.9897, 0.471, 0.6009], ["Be", 0.6443, 0.1403, 0.9402], ["O", 0.1324, 0.8583, 0.7042], ["O", 0.0694, 0.5222, 0.8294], ["O", 0.1228, 0.6711, 0.7593], ["Be", 0.7998, 0.1339, 0.6394], ["O", 0.6442, 0.5433, 0.5476], ["O", 0.3687, 0.8838, 0.9771], ["O", 0.5095, 0.6109, 0.6698], ["Be", 0.8267, 0.3325, 0.6982]]}, "structure_after_r2scan": {"lattice_angstrom": [[11.336, 0.0, 0.0], [0.0, 11.336, 0.0], [0.0, 0.0, 30.961]], "sites_fractional": [["Ga", 0.9926, 0.9913, 0.4514], ["Ga", 0.2486, 0.2635, 0.4527], ["Ga", 0.9599, 0.5004, 0.4638], ["Ga", 0.259, 0.7858, 0.4623], ["Ga", 0.4802, 0.9924, 0.4627], ["Ga", 0.7712, 0.2932, 0.4626], ["Ga", 0.5158, 0.5218, 0.4557], ["Ga", 0.7615, 0.7702, 0.4518], ["As", 0.1091, 0.3864, 0.4151], ["As", 0.3743, 0.128, 0.4136], ["As", 0.1321, 0.8818, 0.4082], ["As", 0.37, 0.6376, 0.4167], ["As", 0.6258, 0.3791, 0.4116], ["As", 0.8793, 0.1454, 0.4155], ["As", 0.6159, 0.8844, 0.413], ["As", 0.8766, 0.6324, 0.4103], ["Ga", 0.0032, 0.2538, 0.3657], ["Ga", 0.2547, 0.0055, 0.3645], ["Ga", 0.0055, 0.7529, 0.3652], ["Ga", 0.2493, 0.5055, 0.369], ["Ga", 0.5033, 0.2526, 0.3665], ["Ga", 0.752, 0.0088, 0.369], ["Ga", 0.4979, 0.7513, 0.3672], ["Ga", 0.7509, 0.5009, 0.366], ["As", 0.125, 0.125, 0.3204], ["As", 0.375, 0.375, 0.3204], ["As", 0.125, 0.625, 0.3204], ["As", 0.375, 0.875, 0.3204], ["As", 0.625, 0.125, 0.3204], ["As", 0.875, 0.375, 0.3204], ["As", 0.625, 0.625, 0.3204], ["As", 0.875, 0.875, 0.3204], ["Ga", 0.0, 0.0, 0.2746], ["Ga", 0.25, 0.25, 0.2746], ["Ga", 0.0, 0.5, 0.2746], ["Ga", 0.25, 0.75, 0.2746], ["Ga", 0.5, 0.0, 0.2746], ["Ga", 0.75, 0.25, 0.2746], ["Ga", 0.5, 0.5, 0.2746], ["Ga", 0.75, 0.75, 0.2746], ["As", 0.125, 0.375, 0.2288], ["As", 0.375, 0.125, 0.2288], ["As", 0.125, 0.875, 0.2288], ["As", 0.375, 0.625, 0.2288], ["As", 0.625, 0.375, 0.2288], ["As", 0.875, 0.125, 0.2288], ["As", 0.625, 0.875, 0.2288], ["As", 0.875, 0.625, 0.2288], ["Ga", 0.0, 0.25, 0.1831], ["Ga", 0.25, 0.0, 0.1831], ["Ga", 0.0, 0.75, 0.1831], ["Ga", 0.25, 0.5, 0.1831], ["Ga", 0.5, 0.25, 0.1831], ["Ga", 0.75, 0.0, 0.1831], ["Ga", 0.5, 0.75, 0.1831], ["Ga", 0.75, 0.5, 0.1831], ["As", 0.125, 0.125, 0.1373], ["As", 0.375, 0.375, 0.1373], ["As", 0.125, 0.625, 0.1373], ["As", 0.375, 0.875, 0.1373], ["As", 0.625, 0.125, 0.1373], ["As", 0.875, 0.375, 0.1373], ["As", 0.625, 0.625, 0.1373], ["As", 0.875, 0.875, 0.1373], ["Ga", 0.9999, 0.996, 0.0912], ["Ga", 0.2474, 0.25, 0.0918], ["Ga", 0.0014, 0.4892, 0.0881], ["Ga", 0.2541, 0.745, 0.0911], ["Ga", 0.5046, 0.9955, 0.0933], ["Ga", 0.7577, 0.2466, 0.0911], ["Ga", 0.4996, 0.5048, 0.0917], ["Ga", 0.7558, 0.7408, 0.0892], ["As", 0.1301, 0.365, 0.0407], ["As", 0.3705, 0.1138, 0.0518], ["As", 0.1212, 0.8624, 0.0477], ["As", 0.3794, 0.6223, 0.0422], ["As", 0.6176, 0.3684, 0.0482], ["As", 0.8844, 0.1245, 0.0429], ["As", 0.631, 0.8762, 0.0452], ["As", 0.869, 0.6037, 0.0395], ["Ga", 0.0417, 0.2086, 0.9933], ["Ga", 0.2551, 0.9838, 0.0065], ["Ga", 0.0222, 0.718, 0.0008], ["Ga", 0.2635, 0.4862, 0.9955], ["Ga", 0.4782, 0.2495, 0.0078], ["Ga", 0.7199, 0.0358, 0.004], ["Ga", 0.485, 0.7773, 0.0019], ["Ga", 0.7309, 0.4711, 0.9948], ["O", 0.009, 0.0609, 0.7184], ["Be", 0.3876, 0.4266, 0.8553], ["O", 0.7088, 0.4417, 0.9362], ["Be", 0.8399, 0.8882, 0.5176], ["O", 0.5651, 0.064, 0.5082], ["Be", 0.4422, 0.6699, 0.6323], ["Be", 0.2393, 0.903, 0.794], ["Be", 0.2149, 0.6658, 0.6167], ["Be", 0.3133, 0.059, 0.5784], ["O", 0.2092, 0.7894, 0.8273], ["Be", 0.1932, 0.4778, 0.8138], ["Be", 0.2515, 0.4936, 0.6707], ["O", 0.1287, 0.9714, 0.7803], ["Be", 0.4053, 0.8608, 0.5396], ["Be", 0.8017, 0.4215, 0.7786], ["Be", 0.086, 0.1164, 0.6063], ["Be", 0.0429, 0.9343, 0.7381], ["Be", 0.2143, 0.7091, 0.7871], ["O", 0.3548, 0.9275, 0.5792], ["Be", 0.1646, 0.3159, 0.759], ["Be", 0.0089, 0.7543, 0.5858], ["Be", 0.4279, 0.5881, 0.7128], ["Be", 0.7436, 0.9371, 0.597], ["O", 0.7352, 0.3143, 0.7437], ["Be", 0.4232, 0.61, 0.8032], ["Be", 0.253, 0.8533, 0.7108], ["O", 0.7179, 0.7039, 0.7523], ["Be", 0.1064, 0.0737, 0.8115], ["Be", 0.9493, 0.4126, 0.8529], ["Be", 0.4857, 0.8931, 0.6765], ["O", 0.9037, 0.5106, 0.8865], ["Be", 0.6561, 0.7923, 0.7211], ["Be", 0.6187, 0.19, 0.5203], ["O", 0.4511, 0.7656, 0.8174], ["O", 0.7831, 0.1924, 0.6829], ["Be", 0.4444, 0.047, 0.8064], ["Be", 0.7245, 0.1693, 0.7276], ["O", 0.2995, 0.5593, 0.7108], ["Be", 0.6073, 0.4703, 0.8291], ["Be", 0.6068, 0.7227, 0.5157], ["Be", 0.7321, 0.7282, 0.6385], ["O", 0.9248, 0.064, 0.887], ["O", 0.6574, 0.3668, 0.8555], ["Be", 0.6292, 0.3495, 0.9047], ["Be", 0.3235, 0.4063, 0.5189], ["O", 0.4, 0.3954, 0.5721], ["O", 0.8603, 0.3445, 0.8175], ["O", 0.7262, 0.7952, 0.5945], ["O", 0.8094, 0.5935, 0.5519], ["O", 0.4162, 0.1427, 0.5949], ["O", 0.808, 0.9384, 0.8167], ["O", 0.4541, 0.4249, 0.4961], ["O", 0.2643, 0.4957, 0.9347], ["O", 0.3459, 0.6241, 0.603], ["Be", 0.2366, 0.9303, 0.903], ["O", 0.2601, 0.3743, 0.8391], ["O", 0.3229, 0.8233, 0.8948], ["O", 0.7828, 0.9891, 0.5461], ["O", 0.5155, 0.0273, 0.6632], ["Be", 0.0146, 0.5802, 0.8701], ["Be", 0.6997, 0.2891, 0.5834], ["O", 0.7476, 0.1417, 0.8325], ["Be", 0.5595, 0.9971, 0.7521], ["Be", 0.6105, 0.371, 0.7267], ["O", 0.2217, 0.2693, 0.9153], ["O", 0.3755, 0.3457, 0.9789], ["Be", 0.0802, 0.0645, 0.5425], ["Be", 0.0537, 0.8342, 0.5148], ["Be", 0.062, 0.0924, 0.675], ["O", 0.3353, 0.9671, 0.8257], ["Be", 0.8654, 0.4284, 0.6292], ["Be", 0.8518, 0.7673, 0.9308], ["Be", 0.6174, 0.5572, 0.6699], ["Be", 0.4443, 0.2656, 0.5769], ["Be", 0.9709, 0.1989, 0.9003], ["Be", 0.8172, 0.9962, 0.9095], ["Be", 0.4431, 0.7785, 0.7622], ["Be", 0.3252, 0.364, 0.9295], ["O", 0.2955, 0.3672, 0.6632], ["Be", 0.6284, 0.5889, 0.7532], ["Be", 0.9308, 0.526, 0.5533], ["O", 0.1362, 0.6189, 0.9801], ["O", 0.8749, 0.8887, 0.4681], ["O", 0.1586, 0.5564, 0.6455], ["O", 0.8951, 0.5195, 0.7617], ["Be", 0.7823, 0.8217, 0.851], ["O", 0.2561, 0.5245, 0.5326], ["O", 0.5252, 0.7611, 0.9416], ["Be", 0.7937, 0.6322, 0.7885], ["O", 0.8137, 0.4411, 0.4854], ["O", 0.4937, 0.3059, 0.72], ["O", 0.7271, 0.0292, 0.9422], ["O", 0.1942, 0.1547, 0.8375], ["Be", 0.1683, 0.28, 0.8692], ["Be", 0.8421, 0.1171, 0.5608], ["Be", 0.5599, 0.844, 0.832], ["O", 0.2189, 0.7959, 0.6322], ["O", 0.9699, 0.1116, 0.8064], ["O", 0.4767, 0.5074, 0.831], ["O", 0.9299, 0.8378, 0.746], ["O", 0.7489, 0.2089, 0.5112], ["O", 0.5899, 0.2146, 0.908], ["Be", 0.9014, 0.533, 0.7097], ["Be", 0.5685, 0.8311, 0.5911], ["Be", 0.8697, 0.8359, 0.7904], ["O", 0.5358, 0.8595, 0.7283], ["O", 0.8764, 0.4241, 0.68], ["O", 0.5181, 0.7839, 0.5458], ["O", 0.101, 0.6539, 0.5795], ["O", 0.8494, 0.7254, 0.8201], ["O", 0.2903, 0.0515, 0.9064], ["O", 0.9376, 0.8032, 0.9639], ["O", 0.9399, 0.8017, 0.5446], ["Be", 0.0674, 0.547, 0.6117], ["O", 0.3014, 0.8089, 0.7556], ["Be", 0.4045, 0.8238, 0.9333], ["O", 0.3725, 0.8867, 0.4899], ["O", 0.8201, 0.9903, 0.6336], ["Be", 0.1523, 0.7713, 0.8731], ["O", 0.15, 0.7408, 0.5036], ["O", 0.6005, 0.9727, 0.588], ["Be", 0.7916, 0.5407, 0.9125], ["Be", 0.9982, 0.1407, 0.7561], ["O", 0.1092, 0.8953, 0.8918], ["Be", 0.5207, 0.4155, 0.5416], ["O", 0.7498, 0.3967, 0.6052], ["O", 0.7535, 0.671, 0.9245], ["Be", 0.3967, 0.3044, 0.6861], ["Be", 0.2336, 0.2449, 0.6619], ["O", 0.732, 0.7867, 0.513], ["Be", 0.1038, 0.853, 0.6509], ["Be", 0.392, 0.1977, 0.7408], ["O", 0.7373, 0.7934, 0.682], ["Be", 0.9398, 0.9339, 0.6332], ["Be", 0.1683, 0.5927, 0.9327], ["O", 0.5673, 0.9693, 0.8098], ["Be", 0.976, 0.2562, 0.8117], ["O", 0.5735, 0.2766, 0.5559], ["O", 0.0213, 0.5379, 0.5156], ["O", 0.2868, 0.2559, 0.7661], ["Be", 0.6445, 0.9992, 0.5413], ["O", 0.6827, 0.0628, 0.7517], ["O", 0.6948, 0.5206, 0.7949], ["O", 0.6969, 0.5988, 0.633], ["O", 0.2691, 0.2846, 0.5074], ["O", 0.6402, 0.4984, 0.7138], ["Be", 0.2983, 0.2436, 0.8155], ["Be", 0.0332, 0.7325, 0.7252], ["Be", 0.7179, 0.5332, 0.5148], ["Be", 0.1426, 0.6073, 0.53], ["O", 0.5958, 0.1426, 0.9882], ["Be", 0.8442, 0.7551, 0.7119], ["O", 0.4867, 0.6354, 0.7556], ["O", 0.1083, 0.6543, 0.8929], ["O", 0.9351, 0.6596, 0.6992], ["Be", 0.2193, 0.5578, 0.7495], ["O", 0.0224, 0.2872, 0.8629], ["O", 0.2826, 0.5882, 0.7977], ["Be", 0.8013, 0.7314, 0.5545], ["O", 0.8573, 0.8668, 0.8943], ["Be", 0.4801, 0.2363, 0.8786], ["Be", 0.3062, 0.081, 0.8568], ["O", 0.1667, 0.1007, 0.9758], ["O", 0.9598, 0.2364, 0.9456], ["Be", 0.7463, 0.2756, 0.8357], ["Be", 0.7063, 0.5219, 0.5892], ["O", 0.0607, 0.9961, 0.6399], ["O", 0.7564, 0.1728, 0.5958], ["O", 0.3393, 0.9249, 0.6809], ["O", 0.6309, 0.6221, 0.481], ["Be", 0.6352, 0.7399, 0.911], ["Be", 0.3336, 0.5185, 0.5734], ["Be", 0.3437, 0.8271, 0.8439], ["Be", 0.2286, 0.1464, 0.9338], ["O", 0.9806, 0.8056, 0.6289], ["Be", 0.8637, 0.0635, 0.8341], ["O", 0.0687, 0.9722, 0.5053], ["O", 0.4341, 0.3588, 0.894], ["O", 0.1862, 0.0897, 0.5719], ["Be", 0.3951, 0.0531, 0.6859], ["O", 0.3363, 0.1751, 0.6885], ["Be", 0.3343, 0.8642, 0.6251], ["O", 0.1138, 0.1982, 0.6499], ["O", 0.4815, 0.8046, 0.6332], ["O", 0.042, 0.2633, 0.765], ["O", 0.4149, 0.1705, 0.8394], ["O", 0.443, 0.0751, 0.7549], ["Be", 0.696, 0.0356, 0.8028], ["Be", 0.9836, 0.933, 0.8938], ["O", 0.1465, 0.4486, 0.763], ["Be", 0.5109, 0.0531, 0.6145], ["O", 0.9774, 0.1191, 0.5683], ["O", 0.6476, 0.8012, 0.866], ["Be", 0.0313, 0.5353, 0.7779], ["O", 0.9612, 0.477, 0.5988], ["Be", 0.6324, 0.1295, 0.9409], ["O", 0.1157, 0.8438, 0.7047], ["O", 0.0524, 0.507, 0.8294], ["O", 0.1049, 0.6572, 0.7597], ["Be", 0.7861, 0.121, 0.6402], ["O", 0.6187, 0.5053, 0.55], ["O", 0.3632, 0.8786, 0.9778], ["O", 0.4903, 0.5989, 0.6695], ["Be", 0.8106, 0.3189, 0.6982]]}, "definitions": "The barrier for holes is the channel's valence edge less the insulator's, and that for electrons is the insulator's conduction edge less the channel's. By our own rule, the glass's valence edge passes over one filled level for every 20 anions, which in oxides usually puts it 0.2 to 0.7 eV under the highest, and with nitrogen can put it further. Its conduction edge passes over up to as many empty levels that are spread over fewer than ten atoms.", "run_times": ["r²SCAN and HSE06 on the channel's crystal in our DFT code (8 atoms): 46 s on 16 vCPUs (Intel Xeon).", "melt, quench and vibrations of the glass with PET-MAD, 6 runs (152 atoms): 3,662 to 5,825 s each on 4 vCPUs (AMD EPYC).", "r²SCAN relaxation of the glass in our DFT code, 6 runs (152 atoms): 61 to 230 s each on 16 vCPUs (AMD EPYC, Intel Xeon).", "levels of the glass in our DFT code, once with HSE06 and twice with dielectric-dependent PBE0, 6 runs (152 atoms): 126 to 235 s each on 16 vCPUs (AMD EPYC, Intel Xeon).", "melt and quench of the insulator on the channel with PET-MAD, 10 runs (292 atoms): 819 to 1,853 s each on 16 vCPUs (AMD EPYC, Intel Xeon).", "r²SCAN relaxation of the stack in our DFT code, 10 runs (292 atoms): 144 to 380 s each on 16 vCPUs (AMD EPYC)."]}